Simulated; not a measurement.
{"formula": "ScNiPtGa", "space_group": "P-3m1", "property": "Bader charges", "method": {"name": "r²SCAN, with Bader's analysis of the density", "program": "our DFT code", "known_error": "In our tests on over 100 crystals, our DFT code's and VASP's mean charges of an element differed by 0.01 e in the median, and by about 0.3 e at most, in perchlorates, where our DFT code's match a calculation with all the electrons."}, "notes": ["Sites are numbered by element in the order of the structure's list, and are given only where an element's atoms differ by 0.05 e or more.", "A Bader charge is not an oxidation state: in a salt it's usually smaller, and in an alloy it also counts how the atoms share the space.", "Our own script averages the atoms' charges, and gives any maximum of the density on a bond between two like atoms of a non-metal or metalloid to those atoms.", "Electrons between the atoms, as in an electride, count as an atom's unless the density has a maximum there.", "The values leave out spin–orbit coupling."], "structure": {"cell": {"a": 4.159, "c": 8.396}, "sites": [["Sc", "2d", "1/3", "2/3", 0.2367], ["Ni", "2d", "1/3", "2/3", 0.9268], ["Pt", "2d", "1/3", "2/3", 0.6043], ["Ga", "1a", 0, 0, 0], ["Ga", "1b", 0, 0, 0.5]], "relaxed_in": "r²SCAN", "starting_structure": "a calculated one from the Open Quantum Materials Database"}, "values": {"mean_charges_e": {"Sc": 1.66, "Ni": -0.63, "Pt": -1.34, "Ga": 0.31}, "charges_of_unlike_sites_e": {"Ga1": -0.02, "Ga2": 0.65}, "mean_basin_volumes_Å3": {"Sc": 10.4, "Ni": 15.0, "Pt": 23.0, "Ga": 14.5}}, "ground_state": {"method": "r²SCAN", "program": "our DFT code", "energy_above_hull_meV_per_atom": 47, "magnetic_order": "none"}, "run_times": {"this_property": ["Our DFT code, r²SCAN single point with Bader charges (8 atoms, 882 k-points): 17 s on 4 vCPUs (AMD EPYC)."]}}